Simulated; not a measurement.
{"formula": "Pt2CuZn", "space_group": "I4/mmm", "property": "surface energy and work function", "of": {"face": "(1 0 1)", "termination": "half a plane of Zn, with Pt at 0.86 Å beneath it as cut"}, "method": {"name": "r²SCAN on a slab", "program": "dft", "known_error": "In our r²SCAN tests, work functions were 0.2 eV too low on average and up to 0.7 (37 faces of 16 crystals), and five elements' mean surface energies within 21% of measurement; compounds' are untested."}, "notes": ["The surface stress is rough: in our test on one face of a metal, it went from 0.8 to 1.9 N/m with the mesh and the thickness.", "The cut leaves half of one plane on each side, and a face that ends in a whole plane can have very different values.", "The cut breaks 25.1 Pt–Zn (2.64 Å), 12.5 Cu–Zn (2.81 Å), 12.5 Pt–Cu (2.64 Å) and 12.5 Pt–Pt (2.81 Å) bonds per nm², for the two new faces together.", "The slab is bare and stoichiometric. A learned potential (PET-OMat) chose its cut and starting positions, from which r²SCAN relaxed it. A reconstruction may have been missed, and no other thickness was tried.", "The values leave out spin–orbit coupling."], "values": {"surface_energy_J_per_m2": 2.0, "work_function_eV": 4.79, "tensile_surface_stress_averaged_over_directions_N_per_m": 1.9, "outer_atoms_move_out_from_slab_middle_A": {"Zn": -0.22}}, "structure": {"cell": {"a": 3.978, "c": 6.972}, "sites": [["Pt", "4d", 0, 0.5, 0.25], ["Cu", "2a", 0, 0, 0], ["Zn", "2b", 0, 0, 0.5]], "relaxed_in": "r²SCAN", "starting_structure": "a calculated one from the Alexandria database", "slab": {"atoms": 40, "thickness_A": 17.3, "surface_cell": {"a": 4.48, "b": 7.19, "gamma": 97.6}}}, "ground_state": {"method": "r²SCAN", "program": "dft", "energy_above_hull_meV_per_atom": 0, "magnetic_order": "none"}, "notes_on_the_results": {"notes": ["Another cut of this face gives 2.04 J/m², as the mean of its two sides.", "Another cut of this face gives 2.03 J/m², as the mean of its two sides."]}, "run_times": {"this_property": ["The learned potential PET-OMat, first guess at the structure, which DFT may not use (4 atoms): 7 s on 4 vCPUs (Intel Xeon).", "The learned potential PET-OMat, screening and relaxations of candidate slabs, 3 runs (at most 112 atoms): from 28 s (1 face) to 2.1 min (13 faces) on 16 vCPUs, summing to 3.0 min.", "r²SCAN relaxation in a fixed cell, 6 runs (cell with vacuum, 4 steps): from 30 s (20 atoms, 100 k-points) to 3.8 min (40 atoms, 54 k-points) on 16 vCPUs, summing to 7.5 min.", "r²SCAN single point, 8 runs: from 23 s (8 atoms, 1,900 k-points) to 3.0 min (40 atoms, 104 k-points, cell with vacuum) on 16 vCPUs, summing to 9.1 min.", "r²SCAN single point, 3 runs (4 atoms): from 38 s (3,900 k-points) to 69 s (3,724 k-points) on 4 vCPUs (AMD EPYC), summing to 2.5 min.", "Together these used 5.4 vCPU-hours.", "These runs were for 6 cuts of its faces together."]}}